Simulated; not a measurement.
{"formula": "Cd2SnGeP4", "space_group": "I-4", "property": "point defect", "of": {"defect": "V on Sn's site"}, "method": {"name": "HSE06 supercell at one k-point, with the atoms held where r²SCAN left them after a search in PBEsol, and corrected for its size", "program": "VASP 6.6.1, with our DFT code for the band gap and the permittivities, and pydefect 0.10.1 for the correction", "known_error": "Twelve levels of V to Ni in five semiconductors, none an oxide or halide, lay 0.2 eV too near the valence band on average and up to 0.75."}, "notes": ["Where V has a partly filled d or f shell, its levels are less sure, since its structures and spins come from semilocal functionals, and a hybrid too can misplace such a shell.", "Only the nearest neighbours are listed, so longer bonds may be left out."], "values": {"host_band_gap_eV": 1.4, "stable_charges": [0, -1], "transition_levels": [{"charges": "0/-1", "above_valence_band_eV": 0.44, "below_conduction_band_eV": 0.96}]}, "structure": {"cell": {"a": 5.845, "c": 11.227}, "sites": [["Cd", "2a", 0, 0, 0], ["Cd", "2c", 0, 0.5, 0.25], ["Sn", "2b", 0, 0, 0.5], ["Ge", "2d", 0, 0.5, 0.75], ["P", "8g", 0.2293, 0.2649, 0.6309]], "relaxed_in": "r²SCAN", "starting_structure": "a calculated one from the Open Quantum Materials Database"}, "ground_state": {"method": "r²SCAN", "program": "our DFT code", "energy_above_hull_meV_per_atom": 4, "magnetic_order": "none"}, "notes_on_the_results": {"notes": ["Charges from +1 to −3 were calculated, in a supercell of 48 atoms whose images lie 10.8 Å apart. There, at one mean-value k-point, away from Γ, VASP relaxed 24 defect structures with PBEsol, and then, with r²SCAN, the best at each charge that the defect held. A relaxation stops, often at its first step in the second functional, once it is predicted to gain under 4 meV more in the first or 8 meV in the second, and that gain is counted. One that runs out of steps may have up to 50 meV left. The size correction (after Kumagai and Oba) uses a static permittivity of 13.4.", "VASP then ran HSE06 on three of the defect's structures and on the perfect cell, with the atoms held. Those are the states that were stable in r²SCAN or might become so, with any other spin that lay lowest in PBEsol but that neither of the two could hold, and the hybrid hasn't tested any other charge. The valence-band top is the perfect cell's highest level, moved by r²SCAN's step from its k-point to the true top, and the gap of 1.4 eV is HSE06's by our DFT code. These values leave out spin–orbit coupling, which hardly changes the ground state's gap.", "As the Fermi level rises through the gap, the defect's charge goes from 0 to −1. (0/−1) lies 0.44 eV above the valence-band top and 0.96 eV below the conduction-band bottom. No positive state was found to be stable in the gap (though the crossing (+1/0) lies only 0.24 eV inside the valence band).", "Counting from the valence-band top, the study from r²SCAN's energies, in the same gap, has (+1/0) at 0.10 eV; (0/−1) at 0.72 eV.", "At a charge of 0, with one unpaired electron and 79% of the atoms' spin on one V, it has 4 P at 2.33 Å, where Sn had 4 P at 2.52 Å. At a charge of −1, with two unpaired electrons and 88% of the atoms' spin on one V, it has 4 P at 2.37 Å, where Sn had 4 P at 2.52 Å.", "The remaining notes are on the crystal's structure and ground state.", "At its size, the gap in r²SCAN is typically 20 to 40% too narrow, by our tests, and can be under half the real one."]}, "run_times": {"this_property": ["Our DFT code, r²SCAN single point (8 atoms, 4×4×4 k-mesh): 6 s on 4 vCPUs (Intel Xeon 6975P-C).", "Our DFT code, HSE06 single point with band energies (8 atoms, 75 k-points, bands at 3 k-points): 63 s on 16 vCPUs (AMD EPYC).", "Our DFT code, r²SCAN single point with band energies (8 atoms, 5×5×5 k-mesh, bands at 4 k-points): 11 s on 4 vCPUs (AMD EPYC).", "Our DFT code, r²SCAN DFPT Γ-point phonons, permittivity and Born charges with their ground state (8 atoms, 128 k-points, further k-points of its own for the field's response): 97 s on 16 vCPUs (AMD EPYC).", "pydefect, finite-size charge corrections, 27 runs: 2 to 3 s each on 4 vCPUs, summing to 60 s.", "Its runs, timed or not, include those on the perfect crystal, and the semilocal search for the defect's structures."]}}